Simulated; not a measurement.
{"formula": "Bi3S4", "space_group": "R-3m", "property": "relaxed structure and formation energy", "method": {"name": "r²SCAN+rVV10", "program": "dft", "known_error": "On layered crystals in our tests, it missed measured formation enthalpies by 0.08 eV per atom and volumes by 1.9% on average. Its competing phases and elements may have used one too. Put on one zero, their energies agreed within 0.13 meV per atom in nine of ten, but about one magnetic run in fifty ended in another state."}, "notes": ["The hull is built from a list of measured and predicted phases of these elements, in the same method. Most of those were relaxed by a learned potential and then loosely by DFT, which in a few left the potential's cell as it was.", "Without spin–orbit coupling, which lowers free atoms of Tl, Pb, Bi and Po, the cohesive energy is too high.", "The states at the Fermi level are averaged over about 0.1 eV.", "A label such as Bi1 counts that element's sites, in the structure's order.", "The formation energy is relative to rhombohedral Bi and orthorhombic S₈.", "Our list of phases has no other structure of this formula, so none was compared."], "caution": "Some of these results are doubtful; see the notes after them.", "values": {"formation_energy_eV_per_atom": -0.319, "energy_above_hull_meV_per_atom": 113, "cohesive_energy_eV_per_atom": 3.17, "band_gap_eV": 0.0, "states_at_fermi_level_per_eV_per_atom": 0.32, "unenhanced_sommerfeld_coefficient_mJ_per_K2_per_mol_of_atoms": 0.76, "density_g_per_cm3": 6.84, "volume_Å3_per_atom": 26.18, "magnetic_order": "none", "formation_energy_with_spin_orbit_eV_per_atom": -0.244, "band_gap_with_spin_orbit_eV": 0.0, "states_at_fermi_level_with_spin_orbit_per_eV_per_atom": 0.36, "dimensions_of_bonding": 2, "is_polar": false, "nearest_neighbours_Å": {"Bi–S": 2.73}, "neighbours": {"Bi1": "6 S at 2.86 Å [BiS₆ octahedron, angles 86 to 94°]", "Bi2": "6 S (3 at 2.73 and 3 at 3.08 Å)", "S1": "3 Bi at 2.73 Å", "S2": "6 Bi (3 at 2.86 and 3 at 3.08 Å)"}, "lowest_mixture_of_other_formulas": [{"formula": "Bi2S3", "space_group": "Pnma", "share_of_atoms": 0.952, "formation_energy_eV_per_atom": -0.454, "structure_is_from": "the Materials Project"}, {"formula": "Bi", "share_of_atoms": 0.048}], "energy_above_that_mixture_meV_per_atom": 113}, "structure": {"cell": {"a": 4.179, "c": 36.36}, "sites": [["Bi", "3a", 0, 0, 0], ["Bi", "6c", 0, 0, 0.4282], ["S", "6c", 0, 0, 0.1298], ["S", "6c", 0, 0, 0.291]], "relaxed_in": "r²SCAN+rVV10", "before_relaxation": {"source": "a calculated one from the Alexandria database", "space_group": "R-3m", "cell": {"a": 4.208, "c": 39.668}, "sites": [["Bi", "3a", 0, 0, 0], ["Bi", "6c", 0, 0, 0.4213], ["S", "6c", 0, 0, 0.1202], ["S", "6c", 0, 0, 0.2942]]}}, "notes_on_the_results": {"notes": ["DFT reaches this structure both by itself and after a learned potential has taken the relaxation's first steps. No distortion of lower symmetry was looked for, except any that an order of spins or orbitals brings, so the crystal may be unstable against one.", "The values with spin–orbit coupling rest on a further run, with no atom moved. All the others leave it out. In our tests on four compounds of Pb, formation energies lay 0.12 eV per atom below measured enthalpies on average without the coupling, and 0.03 below with it. The coupling's change in the states at the Fermi level is only rough, above all near a band's edge, since its tetrahedra aren't corrected for the bands' curvature.", "In a separate calculation of its elastic constants at 0 K, a strain lowered the structure's energy, so it came out mechanically unstable. These values are for it undistorted.", "The strongest bonds, judged by their lengths, form layers, and the shortest contact between those is S–S at 3.61 Å.", "The relaxed crystal is itself among the listed phases, one built by analogy with a form of Bi₃Se₄.", "No lower state came from starting with parallel or opposed spins."]}, "run_times": {"relaxation_and_ground_state": ["The learned potential PET-MAD, first guess at the structure, which DFT may not use (7 atoms): 14 s on 4 vCPUs (AMD EPYC).", "r²SCAN+rVV10 single point, 6 runs (7 atoms): from 5 s (196 k-points, light settings) to 10 s (196 k-points, spin-polarised, light settings) on 4 vCPUs (AMD EPYC), summing to 44 s.", "r²SCAN+rVV10 single point, 3 runs (14 atoms, spin-polarised, light settings): from 6 s (100 k-points) to 8 s (98 k-points) on 16 vCPUs (AMD EPYC), summing to 22 s.", "r²SCAN+rVV10 relaxation, 2 runs (7 atoms): 12 s (256 k-points, 8 steps) and 21 s (675 k-points, 6 steps) on 16 vCPUs.", "r²SCAN+rVV10 relaxation, 2 runs (7 atoms, 100 k-points): 6 s (2 steps) and 15 s (7 steps) on 4 vCPUs (AMD EPYC).", "r²SCAN+rVV10 single point with band energies (7 atoms, 338 k-points, bands at 144 k-points): 8 s on 16 vCPUs (AMD EPYC).", "r²SCAN+rVV10 single point with density of states (7 atoms, 98 k-points, 784-point k-mesh for the density of states): 12 s on 4 vCPUs (AMD EPYC).", "r²SCAN+rVV10+SOC single point with density of states (7 atoms, 98 k-points, 784-point k-mesh for the density of states): 12 s on 16 vCPUs (AMD EPYC).", "Together these used 26 vCPU-minutes."]}}